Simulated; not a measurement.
{"formula": "Ca3GeBr8", "space_group": "R-3m", "property": "Bader charges", "method": {"name": "r²SCAN+rVV10, with Bader's analysis of the density", "program": "our DFT code", "known_error": "In our tests on over 100 crystals, our DFT code's and VASP's mean charges of an element differed by 0.01 e in the median, and by about 0.3 e at most, in perchlorates, where our DFT code's match a calculation with all the electrons."}, "notes": ["Sites are numbered by element in the order of the structure's list, and are given only where an element's atoms differ by 0.05 e or more.", "A Bader charge is not an oxidation state: in a salt it's usually smaller, and in an alloy it also counts how the atoms share the space.", "Our own script averages the atoms' charges, and gives any maximum of the density on a bond between two like atoms of a non-metal or metalloid to those atoms.", "The remaining notes are on the crystal's structure and ground state.", "The gap of a halide in r²SCAN+rVV10 is typically 25 to 35% too narrow, by our tests."], "values": {"mean_charges_e": {"Ca": 1.56, "Ge": 1.01, "Br": -0.71}, "charges_of_unlike_sites_e": {"Br1": -0.77, "Br2": -0.69}, "mean_basin_volumes_Å3": {"Ca": 13.6, "Ge": 17.9, "Br": 39.4}}, "structure": {"cell": {"a": 8.355, "c": 18.749}, "sites": [["Ca", "9d", 0.5, 0, 0.5], ["Ge", "3b", 0, 0, 0.5], ["Br", "6c", 0, 0, 0.2502], ["Br", "18h", 0.163, 0.837, 0.5831]], "relaxed_in": "r²SCAN+rVV10", "starting_structure": "a calculated one from the Alexandria database"}, "ground_state": {"method": "r²SCAN+rVV10", "program": "our DFT code", "energy_above_hull_meV_per_atom": 5, "magnetic_order": "none"}, "notes_on_the_results": {"notes": ["The remaining notes are on the crystal's structure and ground state.", "The crystal's relaxation began in space group C2/m with 12 atoms in the primitive cell, and ended within 0.03 Å of the higher symmetry of space group R-3m."]}, "run_times": {"this_property": ["Our DFT code, r²SCAN+rVV10 single point with Bader charges (12 atoms, 105 k-points): 9 s on 16 vCPUs (AMD EPYC)."]}}